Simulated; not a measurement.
{"material": "amorphous As₃₈Ge₂₆Se₃₆", "nominal_atomic_percent": {"As": 38.0, "Ge": 26.0, "Se": 36.0}, "how_its_cells_were_made": "A learned potential (a NEP) cooled 6 melts of about 100 atoms (starting temperature 1200 K) at 0.7 K/ps, under 0.3 GPa, and another, PET-MAD, annealed them. VASP, in r²SCAN+rVV10 without spin, then relaxed each glass's atoms and volume at 0 K. The melts were cooled under a load, which was chosen to bring six trial glasses near their measured densities. So fast a quench leaves more disorder than a real glass has, and the composition may really crystallise or unmix.", "cells": 6, "density": {"method": "The volume that VASP's r²SCAN+rVV10 gave after the learned potential's quench.", "known_error": "It was about 4% under the measured density in 32 chalcogenide glasses and films.", "g_per_cm3": 4.59}, "thermal_conductivity": {"method": "Calculated by the harmonic theory of Allen and Feldman, in r²SCAN+rVV10 without spin, by our plane-wave PAW DFT code. That relaxed each cell's atoms again at its volume, to 0.003 eV/Å, and found its force constants by perturbation theory, at 300 eV and Γ. They were interpolated to 4×4×4 wavevectors, with the long-ranged forces of the Born charges. Those forces are left out in cell 6, and the levels there are smeared by 0.05 eV. A mode's diffusivity sums its couplings to the others by the heat flux, and we gave that sum's delta function a Gaussian's standard deviation of 0.44 to 0.46 meV, which is four spacings of the lower half of the modes. The modes have Bose–Einstein statistics, and the structure is frozen at every temperature. Anharmonicity, the long free paths of sound waves, any electrons' heat and a film's interfaces are left out.", "known_error": "It usually reads low, and it failed its check on changes. For about 35 chalcogenide glasses and films at room temperature, it gave a median of about 0.75 of the measured value, and 0.6 to 1.15 for eight in ten. Most bulk selenides read about 0.7, as did Ge₂Sb₂Te₅, the best-measured film, while one laboratory's films and two Te-rich glasses mostly read high. It followed the changes among bulk Ge–Ga–Se glasses, but among like tellurides it did worse than assuming none. Other temperatures are unchecked, and many such glasses soften or crystallise below 600 K.", "numerical_tests": "In tests on about ten chalcogenide cells, another k-point moved the value at 300 K by up to 4%, and the recommended 500 eV by about 1% at most. Leaving out the Born charges' forces lowered it by 2 to 6%. VASP's force constants, with our own sum, gave 7% more in one cell. Twice the atoms moved GeSe₂'s by −1 ± 3%.", "at_300_k_w_per_m_k": 0.168, "its_standard_error_over_the_cells": 0.004, "by_cell_at_300_k_w_per_m_k": {"1": 0.166, "2": 0.182, "3": 0.172, "4": 0.156, "5": 0.174, "6": 0.156}, "thermal_diffusivity_at_300_k_mm2_per_s": 0.118, "by_temperature_w_per_m_k": {"100 K": 0.149, "150 K": 0.159, "200 K": 0.164, "250 K": 0.166, "300 K": 0.168, "400 K": 0.169, "500 K": 0.17, "600 K": 0.17}, "notes_on_the_results": {"cautions": ["Cell 6: Its response to a field was very uneven, or off by over 10% by the program's estimate, so it was run again without the field."]}}, "minimum_thermal_conductivity": {"method": "Cahill and Pohl's formula, for comparison, with the speeds of sound from Voigt's averages of VASP's r²SCAN+rVV10 elastic constants. For those a learned potential proposed how the ions follow a strain.", "known_error": "It reads high. For about 35 chalcogenides, the value at 300 K was a median 1.3 times the measured one, and 1.1 to 2.1 for eight in ten. Such cells' Young's moduli average about 14% under the measured ones, so the speeds are probably a little low.", "longitudinal_and_transverse_speeds_km_per_s": [2.63, 1.45], "at_300_k_w_per_m_k": 0.33, "at_high_temperature_w_per_m_k": 0.34}, "thermodynamics": {"method": "Our harmonic sums over the same r²SCAN+rVV10 modes of our DFT code, at constant volume.", "known_error": "They weren't checked against measurements. They leave out anharmonicity, expansion, the glass transition and the configurational entropy.", "heat_capacity_j_per_g_k": {"100 K": 0.219, "150 K": 0.268, "200 K": 0.291, "250 K": 0.304, "300 K": 0.311, "400 K": 0.319, "500 K": 0.322, "600 K": 0.324}, "vibrational_entropy_at_300_k_j_per_k_and_mole_of_atoms": 38.6, "zero_point_energy_mev_per_atom": 28.5}, "vibrations": {"method": "Our sums over the same harmonic r²SCAN+rVV10 modes and Allen–Feldman diffusivities of our DFT code, with the cells pooled. A participation ratio is 1 where all atoms share a mode's energy equally.", "known_error": "They weren't checked against measurements. In four cells of various glasses, VASP's wavenumbers agreed within about 5 cm⁻¹ (root mean square). So small a cell describes the lowest band poorly, and overstates a localised mode's participation ratio.", "columns": ["per cent of the modes", "their mean diffusivity in mm²/s", "per cent of the conductivity at 300 K", "their mean participation ratio at Γ", "per cent of the infrared intensity at Γ, by the Born charges of cells 1, 2, 3, 4 and 5"], "by_wavenumber_per_cm": {"0 to 20": [1.4, 0.648, 7.9, 0.32, 0.2], "20 to 40": [6.4, 0.342, 19.7, 0.45, 1.0], "40 to 60": [9.0, 0.248, 19.9, 0.46, 1.6], "60 to 80": [10.1, 0.192, 17.3, 0.46, 3.2], "80 to 100": [10.0, 0.145, 12.8, 0.48, 3.8], "100 to 120": [8.1, 0.114, 8.1, 0.44, 3.6], "120 to 140": [6.1, 0.073, 3.9, 0.32, 4.2], "140 to 160": [2.7, 0.031, 0.7, 0.17, 2.6], "160 to 180": [3.1, 0.021, 0.6, 0.14, 3.8], "180 to 200": [5.5, 0.025, 1.2, 0.14, 9.5], "200 to 220": [5.9, 0.023, 1.1, 0.14, 9.9], "220 to 240": [9.2, 0.027, 2.0, 0.19, 16.6], "240 to 260": [9.6, 0.033, 2.5, 0.21, 15.9], "260 to 280": [7.4, 0.027, 1.6, 0.15, 12.6], "280 to 300": [4.4, 0.017, 0.6, 0.1, 9.4], "300 to 320": [1.1, 0.006, 0.1, 0.05, 2.0]}}, "dielectric_response": {"method": "Perturbation theory in r²SCAN+rVV10 by our DFT code, on one shifted k-point, with the ions' part from the harmonic modes at Γ. One soft mode can dominate that part in a cell, so these are medians over cells 1, 2, 3, 4 and 5.", "known_error": "These weren't checked against measurements, and defect levels in a quenched cell's gap can inflate them. In 99 chalcogenide cells the electronic constant was a median 6% above that of a method in VASP, and the static one 9%. In cells 1, 2, 3, 4 and 5, the program warned that the k-points may be too few for this response.", "electronic_dielectric_constant": 10.7, "static_dielectric_constant": 14.9, "mean_born_charges_e": {"As": 0.07, "Ge": 2.06, "Se": -1.59}}, "run_times": ["r²SCAN+rVV10 relaxation, perturbation theory with a field and Allen–Feldman sums in our DFT code, 6 runs (100 atoms): 1,042 to 1,626 s each on 16 vCPUs (AMD EPYC).", "r²SCAN+rVV10 relaxation, perturbation theory and Allen–Feldman sums in our DFT code (100 atoms): 783 s on 16 vCPUs (AMD EPYC)."]}